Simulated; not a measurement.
{"formula": "V3OF11", "space_group": "P2_1", "property": "band gap", "method": {"name": "HSE06, without phonons or spin–orbit coupling", "program": "dft", "known_error": "In our tests on seven magnetic oxides of Ti or V, HSE06's gap was 0.9 to 2.2 eV wider than the measured one."}, "notes": ["The least direct gap is taken within one spin.", "HSE06's band edges were sought on its k-mesh, at points where the ground state's bands lie at or near their edges, and where its own levels pointed to a narrower gap. So a place that symmetry doesn't fix is usually taken from those bands, and is only rough.", "Excitations within a partly filled d shell can absorb light far below this gap.", "Coordinates of k are in the reciprocal axes of the conventional cell.", "The remaining notes are on the crystal's structure and ground state.", "r²SCAN+U+rVV10 can choose the wrong magnetic order, or give one to a crystal that really has none.", "A U can give moments to a compound with one d electron that really has none, as it does the metal SrVO₃, and VO₂, whose ions really pair."], "values": {"band_gap_eV": 3.85, "gap_type": "between opposite spins", "valence_top_at": "near k = (0.46, 0.36, −0.46)", "conduction_bottom_at": "near k = (0.14, 0, −0.51)", "least_direct_gap_eV": 4.0, "least_direct_gap_at": "near k = (0.25, 0, 0)", "sizes_of_the_largest_moments_within_atomic_spheres_μB": {"V": 0.75}}, "structure": {"cell": {"a": 5.364, "b": 4.965, "c": 13.881, "beta": 98.45}, "sites": [["V", "2a", 0.0828, 0, 0.1664], ["V", "2a", 0.2854, 0.5607, 0.5091], ["V", "2a", 0.4171, 1.0002, 0.8336], ["O", "2a", 0.4534, 0.2224, 0.4634], ["F", "2a", 0.066, 0.8051, 0.5377], ["F", "2a", 0.0629, 0.8719, 0.0497], ["F", "2a", 0.1059, 0.1907, 0.7993], ["F", "2a", 0.1056, 0.1132, 0.2849], ["F", "2a", 0.217, 0.617, 0.3848], ["F", "2a", 0.2286, 0.6907, 0.8679], ["F", "2a", 0.2684, 0.3074, 0.1324], ["F", "2a", 0.2688, 0.3622, 0.611], ["F", "2a", 0.3961, 0.8712, 0.7169], ["F", "2a", 0.3976, 0.8071, 0.201], ["F", "2a", 0.4402, 0.1148, 0.952]], "relaxed_in": "r²SCAN+U+rVV10 (U = 1 eV on V)", "starting_structure": "a calculated one from the Materials Project"}, "ground_state": {"method": "r²SCAN+U+rVV10", "program": "dft", "energy_above_hull_meV_per_atom": 5, "band_gap_eV": 2.11, "magnetic_order": "ferrimagnetic"}, "notes_on_the_results": {"notes": ["The valence top is in the spin of the positive moments, and the conduction bottom in the other.", "The remaining notes are on the crystal's structure and ground state.", "Its opposed V moments are equal, as in an antiferromagnet, and it counts as ferrimagnetic only because no symmetry relates their sites."]}, "run_times": {"this_property": ["HSE06 single point with band energies (30 atoms, 24 k-points, bands at 7 k-points, spin-polarised): 2.1 min on 16 vCPUs (AMD EPYC)."]}}